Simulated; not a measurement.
{"formula": "CdBeSe2", "space_group": "Pmc2_1", "property": "lattice thermal conductivity", "of": {"temperature_K": 300}, "method": {"name": "the phonons' Boltzmann equation with three-phonon, four-phonon and isotope scattering, and wave-like tunnelling between branches, on forces from r²SCAN", "program": "The DFT code, phono3py 4.13 and FourPhonon 1.3, with our own scripts for the force constants", "known_error": "In our test of r²SCAN near 300 K on 44 crystals that are bonded in three dimensions, it lay typically 13% above single crystals' measured values and 50% above polycrystals', and one in ten was off by a factor of 2."}, "notes": ["Cd and Be are ordered here on sites with like surroundings, over which a real sample may mix them at random. The conductivity is the ordered model's. Scattering by disorder is left out, so the disordered alloy's may be several times lower, above all where it mixes unlike masses.", "The conductivity is a mean over directions, for the perfect lattice as it is at 0 K, whether or not that survives to this temperature.", "The force constants were fitted to the forces in 178 randomly displaced supercells, with Born charges found by perturbation theory with r²SCAN.", "The strongest bonds set the cubic forces' share, which says little of a loosely held atom.", "The carriers' medians are weighted by the heat that each mode carries, and that of the free path needn't be the product of the other two. These medians follow whichever modes still carry the heat, so more scattering can raise them.", "Branches are counted from the lowest at each wavevector.", "The phonons' mesh has 1,377 wavevectors, and a listed mode's share of the heat is that of all its equivalent wavevectors together. The modes nearest Γ also stand for the longer waves that the mesh misses, so their shares, and those of the lowest frequencies, depend on the mesh.", "Tunnelling between branches is in the conductivity, and is left out of the shares of the heat and of the medians.", "The grains' walls are taken to scatter every phonon. The values by axis within one grain include tunnelling.", "An element's sites are numbered in the order in which the structure lists them.", "Wavevectors q are in the reciprocal axes of the conventional cell.", "The remaining notes are on the crystal's structure and ground state.", "The gap in r²SCAN is typically 20 to 30% too narrow, by our tests."], "values": {"conductivity_W_per_m_K": 8.2, "conductivity_by_axis_W_per_m_K": {"a": 9.9, "b": 7.3, "c": 7.5}, "isotopically_pure_conductivity_W_per_m_K": 8.5, "conductivity_in_100_nm_grains_W_per_m_K": 3.8, "conductivity_by_axis_within_one_100_nm_grain_W_per_m_K": {"a": 5.6, "b": 3.0, "c": 2.9}, "frequency_below_which_heat_is_carried_in_100_nm_grains_cm-1": {"50%": 56, "90%": 154}, "percent_of_heat_by_the_lowest_three_branches_in_100_nm_grains": 51, "lattice_thermal_diffusivity_mm2_per_s": 5.0, "isochoric_heat_capacity_MJ_per_m3_K": 1.66, "heat_carriers": {"median_free_path_nm": 140, "median_speed_km_per_s": 2.0, "median_lifetime_ps": 66, "percent_of_heat_capacity_that_carries_half_the_heat": 0.65}, "frequency_below_which_heat_is_carried_cm-1": {"50%": 35, "90%": 108}, "percent_of_heat_by_frequency_cm-1": {"0 to 20": 15, "20 to 40": 44, "40 to 60": 18, "60 to 80": 7, "80 to 100": 5, "100 to 120": 3, "120 to 140": 2, "140 to 160": 2, "over 160": 4}, "percent_of_heat_by_branch": {"1": 26, "2": 25, "3": 22, "4": 4, "5": 4, "6": 2, "7 to 24": 16}, "modes_that_carry_the_most_heat": [{"branch": 3, "at": "q = (0, 1/9, 0)", "equivalent_wavevectors": 2, "frequency_cm-1": 24, "speed_km_per_s": 4.5, "lifetime_ps": 200, "percent_of_heat": 3.0}, {"branch": 3, "at": "q = (0, 1/9, 1/9)", "equivalent_wavevectors": 4, "frequency_cm-1": 35, "speed_km_per_s": 4.3, "lifetime_ps": 120, "percent_of_heat": 2.9}, {"branch": 3, "at": "q = (1/17, 0, 1/9)", "equivalent_wavevectors": 4, "frequency_cm-1": 31, "speed_km_per_s": 4.0, "lifetime_ps": 120, "percent_of_heat": 2.6}, {"branch": 3, "at": "q = (1/17, 0, 0)", "equivalent_wavevectors": 2, "frequency_cm-1": 21, "speed_km_per_s": 4.0, "lifetime_ps": 220, "percent_of_heat": 2.5}, {"branch": 3, "at": "q = (1/17, 1/9, 1/9)", "equivalent_wavevectors": 8, "frequency_cm-1": 39, "speed_km_per_s": 4.0, "lifetime_ps": 67, "percent_of_heat": 2.5}, {"branch": 3, "at": "q = (0, 0, 1/9)", "equivalent_wavevectors": 2, "frequency_cm-1": 28, "speed_km_per_s": 4.7, "lifetime_ps": 120, "percent_of_heat": 2.2}, {"branch": 1, "at": "q = (1/17, 1/9, 1/9)", "equivalent_wavevectors": 8, "frequency_cm-1": 20, "speed_km_per_s": 2.1, "lifetime_ps": 190, "percent_of_heat": 2.0}, {"branch": 1, "at": "q = (0, 0, 1/9)", "equivalent_wavevectors": 2, "frequency_cm-1": 12, "speed_km_per_s": 2.0, "lifetime_ps": 610, "percent_of_heat": 2.0}], "heat_capacity_weighted_anharmonic_linewidth_percent_of_frequency": 1.1, "cubic_forces_at_classical_thermal_displacements_percent_of_harmonic": 20, "four_phonon_percent_of_heat_carrying_phonons_scattering": 11, "tunnelling_percent_of_conductivity": 1}, "structure": {"cell": {"a": 3.898, "b": 7.02, "c": 6.548}, "sites": [["Cd", "2a", 0, 0.1741, 0], ["Be", "2b", 0.5, 0.3448, 0.4937], ["Se", "2a", 0, 0.1921, 0.4025], ["Se", "2b", 0.5, 0.3738, 0.8363]], "relaxed_in": "r²SCAN", "starting_structure": "a calculated one from the Alexandria database"}, "ground_state": {"method": "r²SCAN", "program": "dft", "energy_above_hull_meV_per_atom": 53, "magnetic_order": "none"}, "notes_on_the_results": {"notes": ["The conductivity would be 13% higher without four-phonon scattering, and 2% lower in the relaxation-time approximation.", "Our own correction for the longest sound waves, which phono3py's mesh samples poorly, gives 14% of the conductivity.", "By the fitted force constants, the lowest optical mode at Γ is 44 cm⁻¹, moving the atoms mostly along a, with 70% of its kinetic energy on Cd and 30% on Se (30% on Se2); and the lowest mode of the waves that double the cell, at q = (0, 1/2, 0), is 32 cm⁻¹, moving the atoms mostly along a, with 51% of its kinetic energy on Se (27% on Se2 and 24% on Se1) and 45% on Cd. Under 40 cm⁻¹ the fit can be off by tens of cm⁻¹, and can hide a weak instability. A mode can be low because its atoms are heavy, so these shares needn't show which atom is held most loosely.", "A separate calculation of its harmonic spectrum, by frozen waves, found no imaginary mode at its own wavevectors."]}, "run_times": {"this_property": ["Drawing of randomly displaced supercells: 2 s on 4 vCPUs (AMD EPYC).", "r²SCAN single point, 94 runs: from 9 s (40 atoms, 2×2×2 k-mesh) to 33 s (40 atoms, 3×3×3 k-mesh) on 16 vCPUs, summing to 21 min.", "r²SCAN single point, 88 runs: from 14 s (24 atoms, 12 k-points) to 42 s (32 atoms, 12 k-points) on 4 vCPUs (AMD EPYC), summing to 39 min.", "r²SCAN DFPT permittivity and Born charges with their ground state (8 atoms, 90 k-points, further k-points of its own for the field's response): 35 s on 16 vCPUs (AMD EPYC).", "phono3py and FourPhonon, phonon Boltzmann transport with three-phonon scattering and randomly sampled four-phonon processes, after a fit of force constants to given forces (8 atoms, 1,377 three-phonon q-points): 6.2 min on 16 vCPUs (AMD EPYC).", "Together these used 10 vCPU-hours."]}}